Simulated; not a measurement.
{"property": "core-level binding energies and their shifts (XPS)", "surface": "Si(100)-(2×1), with one OH and one H on each dimer, and every OH on the same side of the row", "species": "GaEt3 (triethylgallium), adsorbed whole. Its Ga is bonded to 1 O of the surface.", "structure_from": "r²SCAN+rVV10 in our DFT code relaxed it, after a search with a learned potential. It's the lowest structure found in which the adsorbate stays whole, and its reactions, which may lead lower, weren't searched for. In that functional it lies at -1.02 eV from the clean slab and the free adsorbate.", "series": ["Core levels after adsorption of compounds of Ga on Si(100)-(2×1), with one OH and one H on each dimer, and every OH on the same side of the row, changing the ligands", "Core levels after adsorption of GaEt3 on the hydroxylated (100) faces of Si and Ge, changing the share of Ge", "Core levels after adsorption of GaEt3 on Si(100), changing how the surface is ended"], "slab": "The slab was cut from the bulk crystal, with 7 atomic layers and an H-capped back. The lowest 2 layers and their H are held. The best arrangements from annealing with the learned potential PET-MAD-S were at most 0.01 eV lower in DFT. Here its cell has 56 Si, 39 H, 4 O, Ga and 6 C in all, on 1.18 nm², which makes 0.85 of the added species per nm². The clean face is metastable, as a rearranged form of a slab of 84 atoms lies about 0.8 eV lower in r²SCAN+rVV10.", "definition": "A binding energy is the energy that takes one electron out of that atom's core shell, with the other electrons relaxed and the nuclei held, as in the main line of an X-ray photoelectron spectrum (XPS). It counts from the clean face's vacuum level, with the substrate's own lines held where they are on the clean face, as spectra are aligned in practice. A measured spectrum counts from the sample's Fermi level, and so lies several eV lower, so it's the distances between the lines here, the substrate's included, that compare with one. A shift is this line less the other, so that a positive one is a higher binding energy. Its initial-state part is the change in the depth of the shell's Kohn–Sham level without a hole, and its final-state part is the rest, which is negative where the hole is better screened. Satellites, multiplets and vibrations are left out.", "method": "Plane-wave PAW DFT in VASP 6.6.1, in r²SCAN, HSE06 and PBEsol, all on that one structure, with a cutoff of 450 eV, real-space projectors, Gaussian smearing of 0.05 eV, a shifted 2×2 mesh, and the Coulomb kernel cut off across the vacuum. The PAW files are Si_GW, H, O, Ga_d and C. Each energy is the difference of two self-consistent total energies, with and without the hole (ΔSCF). The hole is spherical and has no spin, and the rest of the core is frozen. The runs have no spin. The electron leaves the slab. Our own classical correction turns the thin slab, with a hole in every cell, into a thick solid with one hole. It treats the hole as a charge in a layered dielectric (after Komsa and Pasquarello, Phys. Rev. Lett. 110, 095505, 2013), whose permittivity is the slab's own answer to a field in r²SCAN. With a hole the bands' fillings are held, with few or no empty bands, so VASP's warnings of too few bands and of their order are expected. The energy is minimised until a step gains under 3 meV, or for at most 16 steps (twice, if those still gain over 30), in PBEsol from the ground state's orbitals, and then in each other functional from the last one's. That aims at the state which grows out of the ground state, though where the hole pulls an empty level down, electrons can drift into it. HSE06 took one point of that mesh, plus r²SCAN's change from there to the whole mesh. Charges are Bader's, from critic2, and count the hole's own. They're only a rough guide to a shift, since a hole makes its atom's basin swell, and the border between two atoms of one element moves easily. So a species' gain of Bader electrons overstates what the hole draws from the slab, most of all where its atom is bonded to the surface. A bond here is a distance within about 0.4 Å of the sum of two covalent radii.", "scale": "The calculation gives only differences, so each functional is made to match one measured line of each element, which no shift depends on: Ga 2p3/2 at 1116.4 eV from the Fermi level in gallium (as given by the X-Ray Data Booklet), with HSE06 made to match r²SCAN on GaMe3 gas instead; C 1s at 290.84 eV in CH4 gas (as given by Wang and Chong, 2025); O 1s at 539.9 eV in H2O gas (as given by Ozaki et al., 2016); Si 2p3/2 at 107.1 eV in SiH4 gas (our estimate from the 107.3 eV that Ozaki et al., 2016 give for Si 2p, which we take for the doublet's centre). ", "known_errors": "Our lab check was on bare and ended faces of Si, Ge, diamond and SiC, small organic molecules on Si and Ge, and bare III–V faces. r²SCAN missed 31 measured shifts between two lines of one element in one sample by 0.12 eV on average, or 25% of their mean size (HSE06 by 0.12 eV and PBEsol by 0.14 eV), and by 0.6 at most, and had the right sign in 24 of the 25 of 0.2 eV or more. It missed 6 distances between lines of unlike elements by 0.17 eV on average, or 0.06% (HSE06 by 0.16 eV and PBEsol by 0.24 eV), and by 0.3 at most. In a change of those from one species or surface to another it missed by 0.23 eV, or 25% of the changes' mean size. That met our own marks. It had no case like this one, with such a species on this sort of substrate, so these values' errors may be larger. The scale of Ga is set in a metallic crystal, and carries over to other materials less well. On such scales r²SCAN's binding energies of gases were off from measurements by -0.1 to +0.1 eV for Sn, -1.2 to -0.3 eV for Ti, -1.1 to -0.3 eV for Cr, +0.3 to +0.4 eV for Fe and +0.2 to +0.9 eV for Co (at most 0.3%), and no other element was tested. A distance between such a line and another element's has that error too, and shifts between like compounds should be surer. On the molecules by which we chose the PAW files, r²SCAN's shifts differed on average from those of all-electron PySCF, whose whole core relaxes, by 0.04 eV for Ga (2%; 4 molecules; 0.29 eV in the final-state part alone), 0.05 eV for C (1%; 10 molecules; 0.03 eV in the final-state part alone), 0.03 eV for O (2%; 8 molecules; 0.05 eV in the final-state part alone) and 0.18 eV for Si (7%; 6 molecules; 0.11 eV in the final-state part alone). In tests on a few insulators and semiconductors, a line moved by 0.03 eV on average and 0.16 at most with the holes twice as far apart, at the same coverage (21 holes, in PBEsol); by 0.03 eV on average and 0.10 at most with a thicker slab (9 holes, in PBEsol); by 0.01 eV on average and 0.08 at most with a finer k-mesh (15 holes, in PBEsol); by 0.03 eV on average and 0.13 at most with a cutoff of 600 eV and exact projectors (9 holes, in r²SCAN). No shift of a surface species from a free molecule was checked against measurements, and such a one also has the error of the face's vacuum level. The lines are for this coverage, and include the field of the species in the other cells. In three PBEsol tests outside metals, a quarter of the coverage moved a line by 0.14 to 0.37 eV, or 14 to 27% of the species' change to the vacuum level. A line also depends on its structure: bonds 0.02 Å shorter moved one molecule's Hf 4f by 0.22 eV.", "substrate": {"about": "Its own lines are of a hole on one atom near the clean slab's middle, which is only 6 Å under its outermost atoms, moved by their initial-state shifts to the mean of that element's atoms there.", "binding_energy_eV": {"Si 2p3/2": {"r²SCAN": 103.57, "HSE06": 103.68, "PBEsol": 103.71}}, "standard_deviation_of_those_atoms'_levels_in_r²SCAN_eV": {"Si": 0.15}, "electronic_permittivity_in_the_slab's_middle_in_r²SCAN": 11.3, "change_of_the_vacuum_level_from_the_clean_face's_in_r²SCAN_eV": 0.39}, "lines": [{"line": "Ga 2p3/2", "atom": "Ga1", "which_is": "Ga in GaEt3, bonded to 3 C, and to O of the surface", "atoms_like_it_with_itself": 1, "bond_lengths_ang": {"C": [1.98, 1.99, 2.0], "surface O": [2.16]}, "height_over_the_clean_face's_outermost_heavy_atom_ang": 1.7, "binding_energy_eV": {"r²SCAN": 1120.65, "HSE06": 1120.65, "PBEsol": 1120.52}, "shifts": [{"from": "free GaEt3's Ga bonded to 3 C", "eV": {"r²SCAN": -2.11, "HSE06": -2.12, "PBEsol": -2.15}, "initial-state_part_in_r²SCAN_eV": -0.83, "final-state_part_in_r²SCAN_eV": -1.28}], "in_r²SCAN": {"bader_charge_without_and_with_the_hole_e": [1.29, 1.55], "species'_gain_of_bader_electrons_with_the_hole": 0.13, "correction_for_the_hole's_images_already_included_eV": 3.18}}, {"line": "C 1s", "atom": "C2", "which_is": "C in GaEt3, bonded to 2 H, C and Ga", "atoms_like_it_with_itself": 3, "bond_lengths_ang": {"H": [1.09, 1.1], "C": [1.53], "Ga": [1.99]}, "height_over_the_clean_face's_outermost_heavy_atom_ang": 1.1, "binding_energy_eV": {"r²SCAN": 287.56, "HSE06": 287.6, "PBEsol": 287.65}, "shifts": [{"from": "free GaEt3's C bonded to 2 H, C and Ga", "eV": {"r²SCAN": -1.92, "HSE06": -1.92, "PBEsol": -1.96}, "initial-state_part_in_r²SCAN_eV": -0.56, "final-state_part_in_r²SCAN_eV": -1.36}], "in_r²SCAN": {"bader_charge_without_and_with_the_hole_e": [-0.36, -1.19], "species'_gain_of_bader_electrons_with_the_hole": 0.08, "range_of_the_like_atoms'_initial-state_shifts_from_this_one_eV": [-0.03, 0.26], "correction_for_the_hole's_images_already_included_eV": 3.1}}, {"line": "C 1s", "atom": "C3", "which_is": "C in GaEt3, bonded to 3 H and C", "atoms_like_it_with_itself": 3, "bond_lengths_ang": {"H": [1.09, 1.09, 1.09], "C": [1.53]}, "height_over_the_clean_face's_outermost_heavy_atom_ang": 2.4, "binding_energy_eV": {"r²SCAN": 288.78, "HSE06": 288.79, "PBEsol": 288.77}, "shifts": [{"from": "free GaEt3's C bonded to 3 H and C", "eV": {"r²SCAN": -1.54, "HSE06": -1.54, "PBEsol": -1.57}, "initial-state_part_in_r²SCAN_eV": -0.33, "final-state_part_in_r²SCAN_eV": -1.21}], "in_r²SCAN": {"bader_charge_without_and_with_the_hole_e": [0.06, -1.09], "species'_gain_of_bader_electrons_with_the_hole": 0.08, "range_of_the_like_atoms'_initial-state_shifts_from_this_one_eV": [-0.05, 0.04], "correction_for_the_hole's_images_already_included_eV": 3.29}}, {"line": "O 1s", "atom": "O4", "which_is": "surface O bonded to H and Si, and to Ga of the species", "atoms_like_it_with_itself": 1, "bond_lengths_ang": {"H": [0.97], "Si": [1.7], "species Ga": [2.16]}, "hydrogen_bonds": ["donated to O, 2.14 Å from the H"], "height_over_the_clean_face's_outermost_heavy_atom_ang": 0.0, "binding_energy_eV": {"r²SCAN": 536.93, "HSE06": 536.9, "PBEsol": 536.86}, "in_r²SCAN": {"bader_charge_without_and_with_the_hole_e": [-1.5, -0.95], "correction_for_the_hole's_images_already_included_eV": 2.81}}], "agreement_of_the_functionals": {"shifts_whose_sign_they_agree_on": 3, "shifts_whose_sign_they_disagree_on": 0, "their_mean_span": "0.03 eV, or 2% of the shifts' mean size"}, "clean_face's_top_atoms'_binding_energies_in_r²SCAN_eV": ["O bonded to H and Si, 0.0 Å deep: 536.60"], "structure": {"about": "In Å, with z along the outward normal. The atoms with lines are numbered, and the rest of the species and the slab's nearest atoms follow.", "cell_ang": [[10.872, 0.0, 0.0], [0.0, 10.872, 0.0], [0.0, 0.0, 25.0]], "atoms": ["Ga1 0.00 0.00 0.00", "C2 -1.86 0.43 -0.54", "C3 1.93 -2.08 0.76", "O4 1.11 0.66 -1.73", "C 0.55 2.74 0.93", "C 0.91 1.27 1.22", "H 1.08 3.43 1.59", "H 0.79 3.03 -0.09", "H -0.52 2.92 1.06", "H 0.65 1.02 2.25", "H 1.99 1.12 1.14", "C -2.86 -0.08 0.51", "H -2.65 0.33 1.50", "H -3.90 0.18 0.27", "H -2.84 -1.17 0.61", "H -2.12 0.03 -1.53", "H -1.94 1.52 -0.62", "C 0.62 -1.90 -0.01", "H 2.71 -1.42 0.38", "H 1.80 -1.85 1.81", "H 2.32 -3.10 0.69", "H -0.13 -2.58 0.41", "H 0.76 -2.23 -1.05", "H 1.71 1.39 -1.50", "Si 1.39 0.00 -3.26", "H -1.54 -2.19 -1.03", "H -2.00 3.38 -1.81", "H 6.08 0.58 -1.81", "H 3.45 -2.09 -1.83", "O -2.09 -2.63 -1.69", "H 0.69 -4.89 -1.82", "O 3.28 2.82 -1.74", "Si -1.42 -2.83 -3.20", "H 3.78 3.26 -1.05", "Si 0.34 -4.49 -3.22", "Si 3.07 -1.75 -3.23", "Si 2.28 1.73 -4.56", "Si -0.48 -0.97 -4.34", "Si -2.38 3.70 -3.22", "Si 5.76 0.96 -3.22"]}, "run_times": ["the ground state of a slab in VASP, in PBEsol and then r²SCAN, with its answer to a field (106 atoms): 739 s on 16 vCPUs (AMD EPYC).", "the ground state of a slab in VASP, in PBEsol and then r²SCAN and then HSE06 (106 atoms): 614 s on 16 vCPUs (AMD EPYC).", "a core hole of a slab in VASP, in PBEsol and then r²SCAN, 4 runs (106 atoms): 284 to 395 s each on 16 vCPUs (AMD EPYC, Intel Xeon).", "a core hole of a slab in VASP, in PBEsol and then r²SCAN and then HSE06, 4 runs (106 atoms): 393 to 507 s each on 16 vCPUs (AMD EPYC, Intel Xeon)."]}